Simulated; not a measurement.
{"formula": "Zr5VSb2", "space_group": "I4/mcm", "property": "magnetic moments under pressure", "method": {"name": "r²SCAN, from cells of slightly less and more volume with the shape and atoms relaxed, at 0 K", "program": "dft", "known_error": "In our tests of r²SCAN on three strongly magnetic metals, the net moment's fall with pressure was within 12% of the measured one in two of them, but three times too small in YFe₂, and in 29 crystals whose d ln m/d ln V was 1 or more, another meta-GGA found no magnetic order in half, and typically differed by a factor of two in the rest."}, "notes": ["The values leave out spin–orbit coupling."], "caution": "The crystal's structure or ground state is in some doubt; see the notes after the results.", "values": {"log_moment_slope_with_log_volume": 5.28, "hydrostatic_bulk_modulus_GPa": 104}, "structure": {"cell": {"a": 11.167, "c": 5.581}, "sites": [["Zr", "4b", 0, 0.5, 0.25], ["Zr", "16k", 0.0752, 0.2071, 0], ["V", "4a", 0, 0, 0.25], ["Sb", "8h", 0.1621, 0.6621, 0]], "relaxed_in": "r²SCAN", "starting_structure": "a calculated one, made by putting other elements into a structure from the Materials Project or the Crystallography Open Database and relaxing it with the learned potential PET-OMat"}, "ground_state": {"method": "r²SCAN", "program": "dft", "energy_above_hull_meV_per_atom": 6, "magnetic_order": "antiferromagnetic"}, "notes_on_the_results": {"notes": ["With 2% less and more volume (steps of 0.02 in ln V), and the shape and atoms relaxed, in the same magnetic order, the pressure changes by +2.16 and −1.99 GPa, which is a bulk modulus of 104 GPa. Each 1% of volume changes a by 0.29% and c by 0.43%.", "The integral of the spin density's size, which is 0.22 μB per atom, changes by −11.66% when squeezed and by +9.46% when stretched, so d ln m/d ln V is 5.28.", "The remaining notes are on the crystal's structure and ground state.", "DFT often gives a metal weak moments that the real one lacks, so this one's may not be real."]}, "run_times": {"this_property": ["r²SCAN relaxation in a fixed cell, 5 runs (16 atoms, 320 k-points, spin-polarised): from 44 s (1 step) to 3.4 min (3 steps) on 16 vCPUs, summing to 11 min."]}}